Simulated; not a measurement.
{"formula": "Zr3Au2Zn7", "space_group": "R-3m", "property": "orbital make-up of the electronic states", "method": {"name": "r²SCAN, with Löwdin's projections of the states", "program": "our DFT code", "known_error": "In our tests on 61 crystals, our DFT code and VASP agreed within 0.05 eV on a centre and 1 point on a share nine times in ten, but another choice of orbitals often changes a share by 10 to 60% of itself, and typically moves a centre by 0.1 eV, or by 0.3 for an early metal's d and 0.7 for a metal's p."}, "notes": ["Our DFT code projects the states on free atoms' orbitals, made orthogonal by Löwdin's method, and our own script averages over energy, so counts and shares are approximate.", "A shell's centre is the mean energy of the middle 80% of its filled states, over all its element's atoms, and its marks are the means around their 10% and 90% points. Its count includes its share of the bonds, so a formally empty shell has one too.", "In our tests against measurement (in arXiv:1505.05245 and arXiv:2007.11150), r²SCAN put the d states of Zn and Cd 1.6 to 3.2 eV too high.", "Energies are from the Fermi level, and states are counted down to −12 eV, or −17 for Zr 4d and Zn 3d. A shell may have gaps between its marks, so its centre is a mean and needn't be a level. Weight in a distant band can pull a mark far out, and the centre too.", "Densities of states are of both spins, and are converged to about 5%, except beside narrow peaks and in dips. Those at the Fermi level are averaged over about 0.1 eV, so beside a steep edge they take in its tail.", "The rest of the states lies in shells that aren't named, such as most elements' outer s, or in no orbital, as between the atoms. Most metals' empty p shells aren't projected on, so their neighbours' counts and shares take in part of that weight.", "These states are calculated without spin–orbit coupling, which would split Au 5d.", "The remaining notes are on the crystal's structure and ground state.", "r²SCAN can give a metal moments that are too large, or that the real one lacks, and can choose the wrong order."], "values": {"filled_shells": {"Zr 4d": {"electrons_per_atom": 3.5, "centre_eV": -1.72, "lower_mark_eV": -5.8, "upper_mark_eV": -0.3}, "Au 5d": {"electrons_per_atom": 9.7, "centre_eV": -5.25, "lower_mark_eV": -7.1, "upper_mark_eV": -3.8}, "Zn 3d": {"electrons_per_atom": 10.0, "centre_eV": -7.48, "lower_mark_eV": -8.1, "upper_mark_eV": -6.8}}, "states_at_the_fermi_level_per_eV_per_atom": 0.52, "mean_states_per_eV_per_atom_in_ranges_from_the_fermi_level": {"−1.5 to 0 eV": 0.58, "−0.3 to 0 eV": 0.52, "0 to 0.3 eV": 0.47, "0 to 1.5 eV": 0.39}, "shares_at_the_fermi_level_percent": {"Zr 4d": 61, "Au 5d": 3, "Zn 3d": 2, "the rest": 35}, "states_at_the_fermi_level_per_eV_per_atom_of_its_element": {"Zr 4d": 1.25, "Au 5d": 0.086, "Zn 3d": 0.014}}, "structure": {"cell": {"a": 5.194, "c": 25.62}, "sites": [["Zr", "3a", 0, 0, 0], ["Zr", "6c", 0, 0, 0.1453], ["Au", "6c", 0, 0, 0.3353], ["Zn", "3b", 0, 0, 0.5], ["Zn", "18h", 0.1633, 0.8367, 0.2469]], "relaxed_in": "r²SCAN", "starting_structure": "a calculated one from the Alexandria database"}, "ground_state": {"method": "r²SCAN", "program": "our DFT code", "energy_above_hull_meV_per_atom": 34, "magnetic_order": "ferromagnetic"}, "notes_on_the_results": {"notes": ["Within 1.5 eV of the Fermi level the density of states, per eV and atom and averaged over about 0.1 eV, is highest (0.77) at −0.85 eV. It stays above half of that from −1.68 to +0.78 eV, which reaches beyond those 1.5 eV. Within 1.5 eV of the Fermi level it is lowest (0.20) at +1.00 eV."]}, "run_times": {"this_property": ["Our DFT code, r²SCAN single point with density of states (12 atoms, 8×8×8 k-mesh, 15×15×15 k-mesh for the density of states, spin-polarised): 1.9 min on 16 vCPUs (Intel Xeon)."]}}